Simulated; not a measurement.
{"material": "amorphous Mg₀.₆Sr₀.₄O₁ on 4H-SiC", "family": "amorphous insulators on GaN and silicon carbide", "design": {"channel": "4H-SiC", "host": "Mg", "guest": "Sr", "share": 0.4, "nitrogen": 0}, "what": "band alignment of amorphous Mg₀.₆Sr₀.₄O₁ on 4H-SiC(0001)", "method": "The line-up is the mean of 10 stacks in r²SCAN, and the insulator's edges are the median of 6 vibrating cells in dielectric-dependent PBE0. All were quenched with the learned potential PET-MAD. The channel's edges are HSE06's, with spin–orbit coupling. The code is our DFT code, but for the channel's lattice and spin–orbit shift and the permittivity, which are VASP's. The interfaces are abrupt, with no interlayer. A stack has a gap if r²SCAN gives it over 0.3 eV at its one k-point. The others are averaged in, and the barriers are unsound if they are the majority. The optical permittivity is from r²SCAN in VASP.", "check_against_measurements": {"summary": "Barriers for holes were compared with 18 photoemission values from three groups, mostly of simple oxides on GaN. A change of insulator within one group's values was 0.63 eV off, against 1.03 eV for predicting no change, but among the metal oxides alone it was hardly better than predicting no change. Barriers for electrons failed the same check (1.6 eV off, no better than no change), and oxynitrides, the interface's own dipole and the other properties are unchecked.", "properties": {"barrier for holes": {"bar": "missed, with an error in a change of 0.63 eV, where 0.5 was allowed and predicting no change gives 1.03", "least_change_taken_as_resolved": "0.65 eV"}}, "failed": {"barrier for electrons": "an error in a change of 1.63 eV, against a bar of 0.50 and 1.60 for predicting no change"}}, "known_limit": "Against 12 measured cases on GaN and SiC, ten of this method's conduction edges were within about 0.8 eV, as often high as low. MgO's was about 3 eV too low, and that of an oxide of Al and Ti 1.5 eV too high. So a change in the barrier for electrons between insulators was no better than predicting none.", "caveats": ["By our own rule, a cell is partly crystallised if its cations' strongest Bragg peak is over half a perfect crystal's. Glassy ones have 0.15 to 0.4 of it, and some lie between.", "The hybrid's gaps of these glasses can miss those of real films by about 2 eV either way. Silica's is 9.9 eV against a measured 8.9 (Afanas'ev and Stesmans, 2000), and MgO's barriers on GaN are 2.3 eV for holes and 0.1 for electrons, against a measured 1.2 and 2.8 (Supardan and colleagues, 2019)."], "why_null": "On GaN, this method put the conduction edge about 3 eV too low for MgO, and 1.5 eV too high for an oxide of Al and Ti, so it gives no barrier for electrons for insulators like those.", "percent_of_stacks_with_a_gap": 90.0, "channel_gap_ev": 3.137, "values": {"electron_barrier_ev": null, "hole_barrier_ev": 2.009, "insulator_gap_ev": 5.177, "density_g_cm3": 3.647, "optical_permittivity": 3.085}, "standard_errors_of_sampling": {"electron_barrier_ev": null, "hole_barrier_ev": 0.27, "insulator_gap_ev": 0.053, "density_g_cm3": 0.052, "optical_permittivity": 0.033}, "partly_crystallised_but_counted_with_the_rest": {"stacks": "0 of 10", "cells_of_the_glass": "0 of 6"}, "definitions": "The barrier for holes is the channel's valence edge less the insulator's, and that for electrons is the insulator's conduction edge less the channel's. By our own rule, the glass's valence edge passes over one filled level for every 20 anions, which in oxides usually puts it 0.2 to 0.7 eV under the highest, and with nitrogen can put it further. Its conduction edge passes over up to as many empty levels that are spread over fewer than ten atoms.", "run_times": ["r²SCAN and HSE06 on the channel's crystal in our DFT code (8 atoms): 8 s on 16 vCPUs (Intel Xeon).", "melt, quench and vibrations of the glass with PET-MAD, 6 runs (120 atoms): 2,006 to 2,578 s each on 4 vCPUs (AMD EPYC).", "r²SCAN relaxation of the glass in our DFT code, 6 runs (120 atoms): 99 to 518 s each on 16 vCPUs (AMD EPYC, Intel Xeon).", "levels of the glass in our DFT code, once with HSE06 and twice with dielectric-dependent PBE0, 6 runs (120 atoms): 334 to 900 s each on 16 vCPUs (AMD EPYC, Intel Xeon).", "melt and quench of the insulator on the channel with PET-MAD, 10 runs (290 atoms): 905 to 1,876 s each on 16 vCPUs (AMD EPYC, Intel Xeon).", "r²SCAN relaxation of the stack in our DFT code, 10 runs (386 atoms): 209 to 1,220 s each on 16 vCPUs (AMD EPYC, Intel Xeon)."]}